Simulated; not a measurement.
{"formula": "K3IrCl6", "space_group": "P2_1/c", "property": "relaxed structure and formation energy", "method": {"name": "r²SCAN+rVV10", "program": "dft"}, "notes": ["A learned potential took the relaxation's first steps, and DFT finished it. No distortion of lower symmetry was looked for, except any that an order of spins or orbitals brings, so the crystal may be unstable against one.", "The values with spin–orbit coupling rest on a further run, with no atom moved. All the others leave it out.", "The hull is built from a list of measured and predicted phases of these elements, in the same method. Most of those were relaxed by a learned potential and then loosely by DFT, which in a few left the potential's cell as it was.", "In our tests the cohesive energies of 22 transition metals missed by 0.4 eV per atom on average, and a compound carries its elements' errors in proportion.", "A label such as K1 counts that element's sites, in the structure's order.", "The formation energy is relative to bcc K, fcc Ir and Cl₂ molecules.", "Our list of phases has no other structure of this formula, so none was compared.", "In our tests on compounds of Rh, Ir, Pd, Pt or Au with oxygen or a halogen, the gap in r²SCAN+rVV10 was typically 30 to 50% narrower than HSE06's, which may itself be too wide.", "With spin–orbit coupling a gap in r²SCAN+rVV10 is usually too narrow, so it needn't be nearer the real one than the gap without."], "caution": "Some of these results are doubtful; see the notes after them.", "values": {"formation_energy_eV_per_atom": -1.717, "energy_above_hull_meV_per_atom": 0, "cohesive_energy_eV_per_atom": 3.54, "band_gap_eV": 2.34, "gap_is_direct": true, "least_direct_gap_eV": 2.34, "density_g_per_cm3": 3.37, "volume_Å3_per_atom": 25.71, "magnetic_order": "none", "formation_energy_with_spin_orbit_eV_per_atom": -1.722, "band_gap_with_spin_orbit_eV": 2.11, "least_direct_gap_with_spin_orbit_eV": 2.11, "dimensions_of_bonding": 3, "is_polar": false, "nearest_neighbours_Å": {"Ir–Cl": 2.35, "K–Cl": 2.98}, "neighbours": {"K1": "9 Cl at 3.18 to 3.55 Å [2 more Cl at 4.07 to 4.18 Å]", "K2": "8 Cl at 2.98 to 3.65 Å", "K3": "8 Cl at 3.10 to 3.36 Å", "Ir1 and Ir2": "6 Cl at 2.35 to 2.38 Å [IrCl₆ octahedron, angles 87 to 93°]", "Cl1": "1 Ir at 2.38 Å and 5 K at 3.12 to 3.65 Å", "Cl2, Cl3, Cl4 and Cl5": "1 Ir at 2.35 to 2.36 Å and 4 K at 2.98 to 3.55 Å", "Cl6": "1 Ir at 2.36 Å and 4 K (3 at 3.10 and 1 at 3.11 Å)"}, "shortest_distances_of_other_pairs_Å": {"K–Ir": 3.79}, "lowest_mixture_of_other_formulas": [{"formula": "K2IrCl6", "space_group": "Fm-3m", "share_of_atoms": 0.675, "formation_energy_eV_per_atom": -1.483, "structure_is_by_analogy": true}, {"formula": "KCl", "space_group": "Fm-3m", "share_of_atoms": 0.3, "formation_energy_eV_per_atom": -2.288, "structure_is_from": "the Materials Project"}, {"formula": "Ir", "share_of_atoms": 0.025}], "energy_above_that_mixture_meV_per_atom": -30}, "measured": ["Measured on K3IrCl6 (phase not stated): formation enthalpy -1565 kJ/mol.", "Measured on K3IrCl6 (phase not stated): formation enthalpy -1565 kJ/mol, or -1.622 eV/atom."], "structure": {"cell": {"a": 12.433, "b": 7.405, "c": 11.755, "beta": 108.13}, "sites": [["K", "4e", 0.098, 0.0454, 0.3581], ["K", "4e", 0.3166, 0.5693, 0.2648], ["K", "4e", 0.3176, 0.0673, 0.1145], ["Ir", "2a", 0, 0, 0], ["Ir", "2d", 0.5, 0, 0.5], ["Cl", "4e", 0.0919, 0.2386, 0.6025], ["Cl", "4e", 0.1191, 0.0028, 0.8784], ["Cl", "4e", 0.124, 0.6893, 0.6419], ["Cl", "4e", 0.3504, 0.6934, 0.0053], ["Cl", "4e", 0.3586, 0.2066, 0.3965], ["Cl", "4e", 0.4999, 0.1315, 0.6827]], "relaxed_in": "r²SCAN+rVV10", "before_relaxation": {"source": "a calculated one from the Materials Project", "space_group": "P2_1/c", "cell": {"a": 12.574, "b": 7.487, "c": 11.916, "beta": 108.19}, "sites": [["K", "4e", 0.0976, 0.0441, 0.357], ["K", "4e", 0.3175, 0.5703, 0.2661], ["K", "4e", 0.3181, 0.0672, 0.114], ["Ir", "2a", 0, 0, 0], ["Ir", "2d", 0.5, 0, 0.5], ["Cl", "4e", 0.0916, 0.2405, 0.6006], ["Cl", "4e", 0.1177, 0.0027, 0.8792], ["Cl", "4e", 0.1242, 0.6873, 0.6406], ["Cl", "4e", 0.352, 0.6927, 0.0053], ["Cl", "4e", 0.3595, 0.205, 0.397], ["Cl", "4e", 0.4994, 0.1298, 0.6809]]}}, "notes_on_the_results": {"notes": ["The relaxed crystal is itself among the listed phases, one from the Materials Project, and the Materials Project or the COD lists a sample in its space group.", "No moments survive from a start with parallel spins.", "The band gap is direct, at the zone-boundary point k = (0.5, 0.5, −0.5). The valence bands are as high at Γ, to within 0.01 eV. Here k is in the reciprocal axes of the conventional cell.", "Its band edges weren't searched for again with spin–orbit coupling, so its gap with that may be too wide."], "on_the_method": {"known_error": "On compounds with a large volume per atom in our tests, it missed measured formation enthalpies by 0.06 eV per atom and volumes by 1.7% on average. Its competing phases and elements may have used any of our builds. Put on one zero, their energies agreed within 0.13 meV per atom in nine of ten, but about one magnetic run in fifty ended in another state."}}, "run_times": {"relaxation_and_ground_state": ["The learned potential PET-MAD, first guess at the structure, which DFT may not use (40 atoms): 12 s on 4 vCPUs (AMD EPYC).", "r²SCAN+rVV10 single point, 3 runs (40 atoms): from 10 s (9 k-points) to 23 s (36 k-points) on 16 vCPUs (AMD EPYC), summing to 53 s.", "r²SCAN+rVV10 relaxation (40 atoms, 12 k-points, 5 steps): 25 s on 16 vCPUs (AMD EPYC).", "r²SCAN+rVV10 single point with band energies, 2 runs (40 atoms, 12 k-points): 16 s (bands at 10 k-points) and 49 s (bands at 56 k-points) on 16 vCPUs (AMD EPYC).", "r²SCAN+rVV10+SOC single point with band energies (40 atoms, 9 k-points, bands at 10 k-points): 39 s on 16 vCPUs (AMD EPYC).", "Together these used 49 vCPU-minutes."]}}